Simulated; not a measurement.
{"formula": "SrRhIrP2", "space_group": "P3_221", "property": "spin–orbit splittings at the band edges", "method": {"name": "r²SCAN with spin–orbit coupling", "program": "dft", "known_error": "In our tests on 11 semiconductors with no atom heavier than tellurium, r²SCAN's split-off energies were typically 5% under the measured ones (in Carrier and Wei, arXiv:cond-mat/0403409), while its gaps are usually too narrow, and its spin splittings have had only one test against measurement (Sakano et al., arXiv:1205.3005)."}, "notes": ["The bands, and so the gap, were made self-consistent with spin–orbit coupling, with no atom moved.", "Coordinates of k are in the reciprocal axes of the conventional cell."], "caution": "Some of these results are doubtful; see the notes after them.", "structure": {"cell": {"a": 6.729, "c": 7.075}, "sites": [["Sr", "3a", 0.4013, 0, "2/3"], ["Rh", "3a", 0.8716, 0, "2/3"], ["Ir", "3b", 0.4855, 0, "1/6"], ["P", "6c", 0.1216, 0.7831, 0.0404]], "relaxed_in": "r²SCAN", "starting_structure": "a calculated one, made by putting other elements into a structure from the Materials Project or the Crystallography Open Database and relaxing it with the learned potential PET-OMat"}, "values": {"r²SCAN_gap_without_the_coupling_eV": 0.38, "r²SCAN_gap_with_the_coupling_eV": 0.32, "valence_top_at": "near k = (0.19, 0, 0.15)", "conduction_bottom_at": "near k = (0, 0, 0.04)", "valence_spin_splitting_meV": 56, "conduction_spin_splitting_meV": 49, "conduction_spin_splitting_coefficient_α_eV_Å": 0.68}, "ground_state": {"method": "r²SCAN", "program": "dft", "energy_above_hull_meV_per_atom": 0, "magnetic_order": "none"}, "notes_on_the_results": {"notes": ["r²SCAN's gap with the coupling, 0.32 eV, is well under HSE06's with spin–orbit coupling, 0.55, which can make the spin splittings many times too large.", "Without the coupling, neither edge is a threefold level that lies clear of the other bands, so no split-off energy is given.", "Spins at the valence edge: the band's two branches lie 56 meV apart. The edge is a valley away from the k-points at which time reversal makes them meet, so it has no linear coefficient. Of such points the band comes nearest to the edge at Γ, 70 meV lower, near which its branches part by 2αk, with α of 0.29 eV Å along [0 0 1] and 0.15 across it.", "Spins at the conduction edge: the band's two branches lie 49 meV apart. The edge lies 0.037 Å⁻¹ from Γ, where time reversal makes them meet, and 15 meV lower than the band there. Near Γ they part by 2αk, with a linear coefficient α of 0.68 eV Å along [0 0 1] and 0.39 across it. The spins keep mostly to one axis, along [0 0 1]. Their component along it makes up 90% of their squared length, with each direction of k weighted by its splitting squared. But the spin–orbit field that splits the branches keeps less to one axis than the spins do, since they follow it more fully along some axes than along others. The field's share, which is the largest α² over the sum of α² along α's three principal axes, is 60%, and counts as the overall share. Rashba's pattern makes up 0% of the spins' squared length, with the same weights.", "The remaining notes are on the crystal's structure and ground state.", "In r²SCAN, a gap as narrow as this crystal's is often half the real one, or less."]}, "run_times": {"this_property": ["r²SCAN+SOC single point with band energies (15 atoms, 4×4×4 k-mesh, with a search for the band edges over many further k-points): 48 s on 16 vCPUs (AMD EPYC)."]}}